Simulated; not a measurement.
{"formula": "RuSb2Te", "space_group": "Immm", "property": "plasma frequency and Fermi velocity", "method": {"name": "r²SCAN+rVV10", "program": "The DFT code and BoltzTraP2 26.3.1", "known_error": "In our tests on 28 metals, its plasma frequencies missed the measured ones by 13% in the median and were mostly too high, most of all in the magnets Fe and FeSn, at 1.7 and 2.6 times the measured."}, "notes": ["The sums over the Fermi surface are at 300 K, without spin–orbit coupling. The plasma frequency is Drude's, unscreened. All electrons are taken to have one mean free path λ, which isn't calculated. Correlations that make electrons heavier are left out."], "caution": "Some of these results are doubtful; see the notes after them.", "structure": {"cell": {"a": 9.224, "b": 9.344, "c": 9.351}, "sites": [["Ru", "8k", 0.25, 0.25, 0.25], ["Sb", "8m", 0.1541, 0, 0.158], ["Sb", "8n", 0.1601, 0.3467, 0], ["Te", "8l", 0, 0.3254, 0.3422]], "relaxed_in": "r²SCAN+rVV10", "starting_structure": "a calculated one from the Alexandria database"}, "values": {"plasma_frequency_eV": 0.8, "rms_fermi_velocity_1e5_m_per_s": 3.41, "resistivity_times_mean_free_path_1e-16_ohm_m2": 289, "lowest_plasma_frequency_eV": 0.71, "highest_plasma_frequency_eV": 0.9, "resistivity_times_mean_free_path_along_best_axis_1e-16_ohm_m2": 229, "resistivity_times_mean_free_path_along_worst_axis_1e-16_ohm_m2": 353}, "ground_state": {"method": "r²SCAN+rVV10", "program": "dft", "energy_above_hull_meV_per_atom": 55, "magnetic_order": "none"}, "notes_on_the_results": {"notes": ["The plasma frequency is 0.90 eV along b, 0.78 along c and 0.71 along a, with a root mean square of 0.80. On their own k-mesh, these sums have 0.053 states per eV and atom at the Fermi level.", "The resistivity times λ is 229 × 10⁻¹⁶ Ω m² along b, 313 along c and 353 along a, with a harmonic mean of 289.", "These figures aren't quite converged: between the two densest k-meshes that were used, the lowest, the middle and the highest plasma frequency differ by 0.02, 0.04 and 0.04 eV, and their root mean square by 5%.", "A check of the slopes at some points suggests that the interpolation makes the plasma frequency about 4% too low.", "In this method it has few carriers, whose number rests on a slight overlap of the bands, so these figures are only rough.", "The remaining notes are on the crystal's structure and ground state.", "The crystal lies 55 meV per atom above another structure of this formula, one from our own calculations in space group P-1.", "The ground state's bands, in r²SCAN+rVV10, touch or overlap only slightly, and that functional can close a real gap."]}, "run_times": {"this_property": ["r²SCAN+rVV10 single point with band energies, 27 runs (16 atoms, 108 k-points): from 16 s (bands at 38 k-points) to 5.4 min (bands at 1,170 k-points) on 16 vCPUs, summing to 44 min.", "BoltzTraP2, band interpolation and Boltzmann transport, 5 runs (16 atoms, 4 bands): from 3 s (38 irreducible k-points) to 16 s (1,541 irreducible k-points) on 4 vCPUs (AMD EPYC), summing to 29 s.", "BoltzTraP2, band interpolation and Boltzmann transport, 2 runs (16 atoms, 4 bands): 49 s (4,331 irreducible k-points) and 11 min (12,869 irreducible k-points) on 32 vCPUs.", "Together these used 18 vCPU-hours."]}}